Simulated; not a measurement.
{"formula": "BaRuO3", "space_group": "P3m1", "property": "relaxed structure and formation energy", "method": {"name": "r²SCAN", "program": "dft", "known_error": "On oxides and halides in our tests, it missed measured formation enthalpies by 0.07 eV per atom and volumes by 1% on average. Its competing phases and elements may have used any of our builds. Put on one zero, their energies agreed within 0.13 meV per atom in nine of ten, but about one magnetic run in fifty ended in another state."}, "notes": ["A learned potential took the relaxation's first steps, and DFT finished it. No distortion of lower symmetry was looked for, except any that an order of spins or orbitals brings, so the crystal may be unstable against one.", "The hull is built from a list of measured and predicted phases of these elements, in the same method. Most of those were relaxed by a learned potential and then loosely by DFT, which in a few left the potential's cell as it was.", "In our tests the cohesive energies of 22 transition metals missed by 0.4 eV per atom on average, and a compound carries its elements' errors in proportion.", "A label such as Ba1 counts that element's sites, in the structure's order.", "The formation energy is relative to bcc Ba, hcp Ru and O₂ molecules.", "Its gap is called direct or indirect in the zone of the magnetic cell, which is twice as large as the crystal's primitive cell and folds its bands.", "The calculation leaves out spin–orbit coupling, which is strong on Ru, and can change or remove the moments, and with them the order and any gap.", "r²SCAN can choose the wrong magnetic order, or give one to a crystal that really has none."], "caution": "Some of these results are doubtful; see the notes after them.", "values": {"formation_energy_eV_per_atom": -2.02, "energy_above_hull_meV_per_atom": 27, "cohesive_energy_eV_per_atom": 5.39, "band_gap_eV": 0.39, "gap_is_direct": false, "least_direct_gap_eV": 0.49, "density_g_per_cm3": 6.5, "volume_Å3_per_atom": 14.64, "magnetic_order": "antiferromagnetic", "kind_of_order_is_decided_in_this_method": false, "net_moment_μB_per_formula_unit": 0.0, "dimensions_of_bonding": 3, "is_polar": true, "nearest_neighbours_Å": {"Ru–O": 1.99, "Ba–O": 2.82}, "neighbours": {"Ba1": "12 O (3 at 2.87, 6 at 2.90 and 3 at 3.43 Å) and 3 Ru at 3.44 Å [BaO₁₂ anticuboctahedron]", "Ba2": "12 O (3 at 2.82, 6 at 2.90 and 3 at 3.35 Å) [BaO₁₂ anticuboctahedron]", "Ru1": "6 O (3 at 1.99 and 3 at 2.01 Å) and 1 Ru at 2.41 Å [RuO₆ octahedron, angles 80 to 96°]", "Ru2": "6 O (3 at 1.99 and 3 at 2.00 Å) and 1 Ru at 2.41 Å [RuO₆ octahedron, angles 80 to 96°]", "O1": "2 Ru at 1.99 and 2.01 Å (74° apart) and 4 Ba (1 at 2.82, 2 at 2.90 and 1 at 3.35 Å)", "O2": "2 Ru at 1.99 and 2.00 Å (84° apart) and 4 Ba (1 at 2.87, 2 at 2.90 and 1 at 3.43 Å)"}, "lowest_mixture_of_other_formulas": [{"formula": "Ba4Ru3O10", "space_group": "Cmce", "share_of_atoms": 0.85, "formation_energy_eV_per_atom": -2.164, "structure_is_from": "the Materials Project"}, {"formula": "RuO2", "space_group": "P4_2/mnm", "share_of_atoms": 0.15, "formation_energy_eV_per_atom": -1.193, "structure_is_from": "the Materials Project"}], "energy_above_that_mixture_meV_per_atom": -2}, "measured": ["Measured on BaRuO3 (3C cubic perovskite, Pm-3m): saturation moment per atom 0.16 μB.", "Measured on BaRuO3 (R-3m): volume 13.78 Å³/atom (diffraction)."], "structure": {"cell": {"a": 5.76, "c": 5.094}, "sites": [["Ba", "1a", 0, 0, 0], ["Ba", "1b", "1/3", "2/3", 0.4937], ["Ru", "1c", "2/3", "1/3", 0.1703], ["Ru", "1c", "2/3", "1/3", 0.6968], ["O", "3d", 0.5068, 0.4932, 0.9312], ["O", "3d", 0.8151, 0.1849, 0.4317]], "relaxed_in": "r²SCAN", "before_relaxation": {"source": "a calculated one from the Alexandria database", "space_group": "P3m1", "cell": {"a": 5.843, "c": 5.187}, "sites": [["Ba", "1a", 0, 0, 0], ["Ba", "1b", "1/3", "2/3", 0.4909], ["Ru", "1c", "2/3", "1/3", 0.1498], ["Ru", "1c", "2/3", "1/3", 0.6752], ["O", "3d", 0.5078, 0.4922, 0.9099], ["O", "3d", 0.8151, 0.1849, 0.4099]]}}, "notes_on_the_results": {"notes": ["In a separate calculation of its elastic constants at 0 K, a strain lowered the structure's energy, so it came out mechanically unstable. These values are for it undistorted.", "Through its 12 O, each Ba shares faces with 8 Ba and 6 Ru, and corners with 6 Ba and 6 Ru. Through its 6 O, each Ru shares faces with 6 Ba and 2 Ru, and corners with 6 Ba.", "The crystal lies 27 meV per atom above another structure of this formula, one from the Materials Project in space group P6_3/mmc. That structure has a formation energy of −2.047 eV per atom and 13.7 Å³ per atom, and is listed with 20 atoms in its primitive cell. On its own mesh of k-points, that structure's gap is zero in r²SCAN (a full calculation may find another magnetic order, and a gap that differs by about 1 eV).", "The magnetic order is undecided, since the states that were compared may fill their orbitals differently.", "Without a U, the gap in r²SCAN of a compound with moments on an open d shell can be several times too narrow."]}, "run_times": {"relaxation_and_ground_state": ["The learned potential PET-MAD, first guess at the structure, which DFT may not use (10 atoms): 18 s on 4 vCPUs (AMD EPYC).", "r²SCAN single point, 6 runs: from 9 s (10 atoms, 150 k-points, light settings) to 36 s (10 atoms, 384 k-points, spin-polarised) on 4 vCPUs (AMD EPYC), summing to 1.8 min.", "r²SCAN single point, 5 runs (20 atoms, spin-polarised): from 10 s (72 k-points, light settings) to 24 s (144 k-points) on 16 vCPUs (AMD EPYC), summing to 78 s.", "r²SCAN relaxation, 4 runs (spin-polarised): from 22 s (10 atoms, 750 k-points, 4 steps) to 47 s (20 atoms, 140 k-points, 5 steps) on 16 vCPUs (AMD EPYC), summing to 2.2 min.", "r²SCAN single point, 2 runs (spin-polarised, light settings): 22 s (20 atoms, 75 k-points) and 29 s (10 atoms, 150 k-points) on 4 vCPUs (AMD EPYC).", "r²SCAN single point, 2 runs (20 atoms, 72 k-points, spin-polarised, light settings): 26 to 66 s each on 16 vCPUs (AMD EPYC).", "r²SCAN relaxation (20 atoms, 196 k-points, spin-polarised, 6 steps): 3.1 min on 16 vCPUs (AMD EPYC).", "r²SCAN single point (10 atoms, 80 k-points, spin-polarised): 12 s on 4 vCPUs (Intel Xeon).", "r²SCAN relaxation (10 atoms, 384 k-points, spin-polarised, 8 steps): 20 s on 16 vCPUs (AMD EPYC).", "r²SCAN single point with band energies, 2 runs (20 atoms, 144 k-points, spin-polarised): 37 s (bands at 22 k-points) and 70 s (bands at 113 k-points) on 16 vCPUs (AMD EPYC).", "Together these used 2.9 vCPU-hours."]}}